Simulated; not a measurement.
{"series": "AlCl3* → AlCl2* + Cl* on γ-TiAl(110)", "what_changes": "the layer that covers the face", "about": "These values are gathered from the members' own records, and the series may have further members that aren't given here. A pair of members is compared in the methods that have both. The methods disagree on it if two put it in opposite orders, each by more than any stated margin, and it's otherwise too close to tell if one is within that margin. Signs are counted likewise. A percentage is null where the mean size is within the margin. Agreement between methods doesn't show that they're right.", "quantities": [{"quantity": "the top above the free molecule, in eV", "methods_and_checks": ["Plane-wave PAW DFT. rev-vdW-DF2 made the structures and vibrations, from starts that learned potentials proposed, and r²SCAN+rVV10, optB88-vdW and RPBE are single points on those structures. optB88-vdW is close kin to rev-vdW-DF2, so their agreement shows little. RPBE has no dispersion, so it binds large fragments too weakly, to the slab and to each other. A star marks what is adsorbed. Energies are electronic, with no zero-point energy unless they say so. PET-MAD ran with D3 dispersion. A covered cell keeps its whole layer, and no barrier to getting through that is counted. Against 15 barriers of small molecules on Ru, Rh, Ir and NiAl, derived from measurements (three are those of functionals that match molecular beams, one of them RPBE), the mean absolute error was 0.41 eV (46% of the mean size) in rev-vdW-DF2, 0.50 (55%) in r²SCAN+rVV10, 0.35 (39%) in optB88-vdW and 0.16 (18%) in RPBE. On average rev-vdW-DF2 put the 7 from the gas 0.56 eV (77%) too low, the 5 splittings on the surface 0.29 eV (31%) too low and the 3 recombinations 0.28 eV (22%) too high. In rev-vdW-DF2, 29 differences between them of over 0.2 eV (0.87 on average) were 58% off, and 86% had the right sign. So rev-vdW-DF2 missed our pass mark (0.2 eV and 25%, with differences under 50% off and 85% right in sign). RPBE met it. Trends between faces are barely tested. No measured case had a halogen, a precursor or a large ligand, or was on Mo or a silicide. That check is of clean faces. Among spectators only two values were checked, water's binding among O on Ru and CO's barrier to burning among O on Rh (with 0.44 of a layer, against the measured 0.5), and the mean absolute error was 0.18 eV (20% of the mean size) in rev-vdW-DF2, 0.33 (37%) in r²SCAN+rVV10, 0.18 (21%) in optB88-vdW and 0.27 (30%) in RPBE. These are too few for a pass."], "members": [{"member": "none", "rev-vdW-DF2": -1.78, "r²SCAN+rVV10": -1.85, "optB88-vdW": -1.76, "RPBE": -0.97}, {"member": "CH3CH(CH3)O*, 5 in the cell, or 3.7 a nm²", "note": "On the lowest proposed path DFT found no saddle, and its start relaxed straight to the products. Its own record lists doubts. ", "rev-vdW-DF2": -1.62, "r²SCAN+rVV10": -1.82, "optB88-vdW": -1.69, "RPBE": 0.67}, {"member": "N(CH3)2*, 6 in the cell, or 4.4 a nm²", "note": "Its own record lists doubts. ", "rev-vdW-DF2": -0.64, "r²SCAN+rVV10": -0.84, "optB88-vdW": -0.73, "RPBE": 1.12}, {"member": "I*, 9 in the cell, or 6.6 a nm²", "note": "Its own record lists doubts.", "rev-vdW-DF2": 0.07, "r²SCAN+rVV10": 0.07, "optB88-vdW": 0.05, "RPBE": 1.06}, {"member": "Br*, 10 in the cell, or 7.3 a nm²", "note": "Its own record lists doubts. ", "r²SCAN+rVV10": -1.15, "optB88-vdW": -1.07, "RPBE": 0.4}, {"member": "CH3*, 12 in the cell, or 8.8 a nm²", "note": "On the lowest proposed path DFT found no saddle, and its products relaxed straight back to the reactants. The path may rise further, so the barrier is a lower bound for it. Its own record lists doubts. ", "rev-vdW-DF2": -0.92, "r²SCAN+rVV10": -1.12, "optB88-vdW": -0.87, "RPBE": 0.94}, {"member": "Cl*, 12 in the cell, or 8.8 a nm²", "note": "On the lowest proposed path DFT couldn't converge this step's saddle, so the barrier is only an estimate, which may be too high or too low. Its own record lists doubts. ", "r²SCAN+rVV10": 0.14, "optB88-vdW": 0.6, "RPBE": 2.46}, {"member": "Al*, 24 in the cell, or 17.5 a nm²", "rev-vdW-DF2": -1.28, "r²SCAN+rVV10": -1.29, "optB88-vdW": -1.31, "RPBE": -0.5}, {"member": "F*, 24 in the cell, or 17.5 a nm²", "note": "Its own record lists doubts. ", "r²SCAN+rVV10": -1.57, "optB88-vdW": -1.4, "RPBE": -0.53}, {"member": "Ti*, 26 in the cell, or 19.0 a nm²", "note": "On the lowest proposed path DFT found no saddle, and its start relaxed straight to the products. Its own record lists doubts.", "rev-vdW-DF2": -4.84, "r²SCAN+rVV10": -5.2, "optB88-vdW": -4.83, "RPBE": -3.78}]}]}